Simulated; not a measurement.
{"material": "amorphous SiO₂/largely crystalline HfO₂ with an oxide layer of 50% Mo and 50% Zr", "family": "dipole layers between amorphous silica and largely crystalline hafnia", "design": {"dopant": "Zr", "codopant": "Mo", "share": 50}, "added_cations_1e14_per_cm2": {"Mo": 3.63, "Zr": 3.63}, "method": "Learned potentials made this structure. NEP89 quenched the two films, and PET-MAD relaxed them, and then, with every mass set to 25 u, melted the middle of the stack at 5000 K, held it at 3200 K for 4.5 ps, cooled it to 1400 K in 9 ps and then to 100 K, and relaxed it. r²SCAN at 500 eV (PAW, Γ point, dipole correction) then relaxed it for up to 12 steps, towards 0.12 eV/Å. Atoms tagged 0 stayed where the potentials put them, and those tagged 2 moved as one body. The undoped stacks' and crystalline oxides' values were calculated beforehand in the DFT code, with the same PAW files. A threshold shift is the vacuum step of a blank, which is the same stack with a layer of HfO₂, less this stack's.", "check_against_measurements": "This method missed its check: for six elements, differences between mean shifts were 0.32 V off, where 0.25 was allowed and predicting no change gives 0.44. That supports a large change's direction, and not its size. The other quantities are unchecked. No measured shift was compared for Mo. No measured shift was compared for Zr.", "limits": "There is no silicon channel, gate metal or fixed charge, and the layer was put at the interface by hand. The potentials have no explicit long-range electrostatics. PET-MAD's energies favour large dipoles more than r²SCAN's do, so it probably exaggerates differences between layers. The slab's free faces can set its gap. The melt's height is fixed by an assumed volume for each oxide, which the added thickness mostly repeats.", "note": "This is one small glass. Its step scatters from glass to glass by 0.6 to 1.2 V, depending on the layer, so only the mean of many is a prediction. A state's shares are as the DFT code divides it among the atoms, and another division would give other shares.", "zero_of_the_shifts": "The blank only adds HfO₂ to HfO₂, which should shift nothing, yet its vacuum step lies 0.26 ± 0.05 V from that of the stack with no layer, for an unknown cause. So the zero of these shifts is unsure by about that much, and those from the blank were mostly more negative than the measured ones. This layer's mean shift is negative from the blank and positive from the stack with no layer, so the calculation doesn't show which way it moves a threshold.", "threshold_shift_of_all_cells_V": {"mean": -0.153, "standard_error": 0.071, "cells": 123, "mean_from_the_stack_with_no_layer": 0.115}, "r2SCAN": {"vacuum_step_hafnia_less_silica_eV": -1.631, "slab_gap_eV": 2.541, "highest_filled_state_shares": {"O": 0.95, "Si": 0.0, "Hf": 0.04, "Mo": 0.0, "Zr": 0.01}, "lowest_empty_state_shares": {"O": 0.39, "Si": 0.0, "Hf": 0.01, "Mo": 0.56, "Zr": 0.03}, "threshold_shift_V": 0.292, "largest_force_left_eV_per_angstrom": 0.087, "dopants": {"Mo": {"effective_coordination_number": 3.99, "oxygen_bond_angstrom": 1.783, "share_of_its_oxygens_on_Si": 0.18, "share_of_its_oxygens_on_Hf": 0.29}, "Zr": {"effective_coordination_number": 5.07, "oxygen_bond_angstrom": 2.068, "share_of_its_oxygens_on_Si": 0.18, "share_of_its_oxygens_on_Hf": 0.55}}, "Si_O_Si_bridges": 43, "oxygens_on_one_Si": 10, "O_O_bonds": 0}, "structure_from_the_learned_potentials": {"cell_angstrom": [10.5, 10.5, 30.0], "elements": "O Si O O O O Si O O O Si O O O Si O O Si O Si O Si O O O Si O Si Si O Si Si O O O O Si O O O O O Si O O O O O Si Si Si Si O O O O O O O O Si O O Si Si Si O O Si O Si O Hf O O O Hf Hf Hf O O O Hf Hf O O O Hf Hf O O Hf O O O O Hf O O Hf Hf Hf O O O O O O Hf O Hf O O O O O Hf O Hf Hf O Hf O Hf O O O O O O Hf O Hf O O O O O Hf Hf O O O O Mo O Mo O O O Mo O O O Zr O O O O Mo O Zr O O O O O O Zr Zr O O", "tags": "1010111101100101101110101000101111011100001000010010101001000001011011002222222111221221121211111221122211222111212121212121212122112212121112111111111111111111111111111111", "positions_angstrom": [[7.053, 2.547, 13.584], [9.276, 6.598, 8.763], [1.69, 10.297, 10.59], [2.996, 5.014, 5.046], [8.924, 3.007, 10.04], [8.764, 8.582, 11.443], [0.34, 5.557, 12.507], [8.044, 10.03, 13.512], [1.563, 6.036, 6.777], [8.648, 6.216, 10.161], [1.06, 0.77, 11.725], [9.256, 2.443, 7.33], [2.486, 1.594, 8.77], [8.197, 0.597, 11.007], [8.118, 1.306, 7.22], [10.32, 0.013, 12.391], [4.188, 6.654, 11.882], [5.619, 5.34, 8.317], [4.018, 0.887, 10.918], [2.966, 0.408, 9.793], [0.338, 4.947, 14.028], [3.418, 9.474, 7.3], [4.547, 2.463, 12.866], [8.483, 7.932, 8.245], [4.349, 10.349, 13.403], [4.455, 5.193, 5.749], [5.246, 6.572, 5.387], [1.819, 4.564, 6.113], [6.034, 3.006, 12.429], [4.248, 5.209, 7.407], [3.796, 1.049, 12.532], [0.028, 3.352, 10.174], [1.586, 6.609, 12.457], [0.35, 4.602, 11.182], [0.328, 7.123, 8.709], [6.783, 6.925, 11.782], [8.821, 10.071, 12.053], [3.26, 5.093, 13.686], [0.644, 3.569, 8.618], [4.739, 2.2, 7.463], [10.146, 8.079, 6.335], [4.772, 8.794, 6.724], [8.366, 7.026, 11.52], [6.522, 4.073, 7.798], [7.016, 1.912, 6.186], [3.622, 9.763, 8.903], [6.17, 6.789, 7.845], [6.49, 2.525, 10.934], [5.922, 2.996, 6.707], [5.887, 7.631, 6.471], [7.731, 1.876, 10.125], [8.675, 8.676, 6.819], [0.398, 0.262, 14.958], [8.685, 10.321, 6.868], [0.638, 2.09, 10.92], [0.257, 4.085, 6.01], [2.465, 3.141, 6.635], [9.354, 6.271, 12.556], [2.119, 8.528, 7.153], [7.323, 1.287, 8.634], [10.026, 3.853, 7.464], [3.101, 0.407, 6.567], [5.366, 3.873, 5.447], [5.549, 5.901, 11.465], [0.922, 7.451, 7.216], [6.045, 2.636, 18.785], [5.871, 4.614, 12.376], [9.201, 5.213, 7.864], [3.101, 6.693, 13.104], [5.451, 5.414, 9.912], [3.167, 1.871, 7.315], [7.318, 8.254, 5.981], [9.644, 2.46, 23.424], [8.289, 9.464, 24.885], [3.038, 5.959, 24.895], [8.288, 5.959, 24.886], [9.656, 5.958, 23.418], [6.987, 4.207, 24.524], [9.656, 9.461, 23.416], [9.396, 6.031, 21.199], [5.608, 5.718, 17.58], [6.901, 5.999, 21.219], [1.742, 7.709, 24.525], [6.994, 7.71, 24.516], [1.496, 5.753, 20.698], [8.23, 0.724, 22.934], [5.839, 2.462, 24.953], [0.336, 2.338, 19.5], [8.019, 7.738, 20.801], [2.98, 4.202, 22.944], [2.114, 3.194, 18.915], [1.734, 0.712, 24.532], [1.57, 7.569, 18.896], [4.241, 9.597, 21.333], [8.057, 5.482, 18.806], [6.541, 7.736, 19.354], [5.344, 9.448, 19.68], [0.586, 2.46, 24.954], [5.509, 4.207, 23.14], [2.92, 1.499, 17.655], [2.834, 4.049, 20.641], [4.404, 5.96, 23.422], [0.26, 4.207, 23.141], [5.848, 5.965, 24.944], [6.614, 1.253, 19.511], [0.678, 1.855, 17.269], [2.993, 7.712, 22.94], [5.508, 0.714, 23.14], [4.392, 2.461, 23.431], [8.718, 1.604, 16.011], [2.87, 0.706, 20.845], [4.118, 5.901, 21.366], [5.85, 9.458, 24.946], [1.419, 2.388, 21.174], [5.519, 7.711, 23.128], [9.462, 7.804, 19.321], [6.987, 0.712, 24.523], [3.05, 5.428, 16.339], [4.404, 9.461, 23.424], [0.252, 9.446, 19.462], [3.03, 2.463, 24.913], [2.606, 7.461, 20.88], [8.231, 4.201, 22.936], [5.47, 5.983, 19.782], [0.597, 5.963, 24.949], [4.112, 7.747, 19.537], [3.038, 9.463, 24.896], [4.021, 2.433, 21.214], [0.26, 0.714, 23.141], [2.979, 0.723, 22.945], [4.359, 9.501, 15.217], [6.264, 8.325, 14.938], [1.736, 4.207, 24.531], [8.281, 2.462, 24.904], [1.67, 9.267, 20.948], [0.271, 7.71, 23.131], [9.918, 4.126, 19.472], [8.244, 7.712, 22.931], [8.155, 0.642, 20.802], [0.011, 6.077, 19.197], [9.424, 9.481, 21.245], [0.596, 9.457, 24.947], [3.644, 5.276, 19.068], [6.901, 9.55, 20.981], [7.915, 8.883, 14.959], [4.63, 2.523, 18.044], [10.18, 0.568, 16.433], [9.521, 0.668, 19.317], [0.198, 9.618, 17.432], [9.02, 2.476, 21.213], [3.656, 4.205, 15.229], [8.346, 9.692, 16.424], [2.823, 2.768, 15.714], [6.242, 3.875, 19.893], [8.209, 4.379, 20.78], [4.247, 8.247, 16.926], [7.021, 3.176, 17.553], [2.187, 1.202, 12.795], [5.876, 0.507, 15.671], [7.288, 5.288, 17.206], [1.595, 0.613, 19.212], [9.71, 5.811, 15.43], [5.381, 3.905, 15.422], [8.214, 4.471, 15.756], [7.889, 6.8, 16.559], [3.988, 0.298, 19.093], [9.246, 7.714, 14.678], [0.104, 5.866, 17.162], [6.845, 2.161, 15.544], [3.214, 6.902, 17.748], [3.135, 0.139, 16.278], [3.37, 7.811, 14.206]]}, "structure_after_r2SCAN": {"cell_angstrom": [10.5, 10.5, 30.0], "elements": "O Si O O O O Si O O O Si O O O Si O O Si O Si O Si O O O Si O Si Si O Si Si O O O O Si O O O O O Si O O O O O Si Si Si Si O O O O O O O O Si O O Si Si Si O O Si O Si O Hf O O O Hf Hf Hf O O O Hf Hf O O O Hf Hf O O Hf O O O O Hf O O Hf Hf Hf O O O O O O Hf O Hf O O O O O Hf O Hf Hf O Hf O Hf O O O O O O Hf O Hf O O O O O Hf Hf O O O O Mo O Mo O O O Mo O O O Zr O O O O Mo O Zr O O O O O O Zr Zr O O", "tags": "1010111101100101101110101000101111011100001000010010101001000001011011002222222111221221121211111221122211222111212121212121212122112212121112111111111111111111111111111111", "positions_angstrom": [[7.056, 2.418, 13.497], [9.276, 6.598, 8.763], [1.651, 10.272, 10.559], [2.996, 5.014, 5.046], [8.916, 2.929, 10.071], [8.752, 8.513, 11.453], [0.303, 5.464, 12.491], [7.965, 9.943, 13.484], [1.563, 6.036, 6.777], [8.624, 6.196, 10.144], [1.02, 0.73, 11.708], [9.256, 2.443, 7.33], [2.486, 1.594, 8.77], [8.094, 0.514, 10.995], [8.118, 1.306, 7.22], [10.247, 0.011, 12.343], [4.165, 6.574, 11.886], [5.619, 5.34, 8.317], [3.97, 0.853, 10.935], [2.937, 0.395, 9.786], [0.279, 4.79, 13.974], [3.418, 9.474, 7.3], [4.528, 2.332, 12.93], [8.483, 7.932, 8.245], [4.262, 10.173, 13.356], [4.455, 5.193, 5.749], [5.246, 6.572, 5.387], [1.819, 4.564, 6.113], [5.991, 2.912, 12.407], [4.248, 5.209, 7.407], [3.743, 0.934, 12.55], [0.016, 3.306, 10.158], [1.546, 6.515, 12.458], [0.313, 4.57, 11.138], [0.328, 7.123, 8.709], [6.771, 6.831, 11.824], [8.76, 10.014, 12.038], [3.217, 4.909, 13.579], [0.644, 3.569, 8.618], [4.739, 2.2, 7.463], [10.146, 8.079, 6.335], [4.772, 8.794, 6.724], [8.344, 6.962, 11.523], [6.522, 4.073, 7.798], [7.016, 1.912, 6.186], [3.622, 9.763, 8.903], [6.17, 6.789, 7.845], [6.427, 2.478, 10.897], [5.922, 2.996, 6.707], [5.887, 7.631, 6.471], [7.698, 1.828, 10.135], [8.675, 8.676, 6.819], [0.282, -0.15, 14.875], [8.685, 10.321, 6.868], [0.674, 2.078, 10.918], [0.257, 4.085, 6.01], [2.465, 3.141, 6.635], [9.32, 6.178, 12.548], [2.119, 8.528, 7.153], [7.323, 1.287, 8.634], [10.026, 3.853, 7.464], [3.101, 0.407, 6.567], [5.366, 3.873, 5.447], [5.532, 5.826, 11.474], [0.922, 7.451, 7.216], [5.923, 2.353, 18.659], [5.804, 4.518, 12.375], [9.201, 5.213, 7.864], [3.063, 6.522, 13.085], [5.452, 5.388, 9.911], [3.167, 1.871, 7.315], [7.318, 8.254, 5.981], [9.451, 2.153, 23.313], [8.096, 9.157, 24.774], [2.845, 5.653, 24.784], [8.095, 5.653, 24.775], [9.463, 5.652, 23.306], [6.794, 3.901, 24.412], [9.463, 9.154, 23.305], [9.228, 5.726, 21.087], [5.456, 5.469, 17.5], [6.74, 5.692, 21.118], [1.549, 7.403, 24.413], [6.8, 7.404, 24.405], [1.323, 5.435, 20.609], [8.037, 0.417, 22.823], [5.646, 2.155, 24.841], [0.189, 2.035, 19.366], [7.852, 7.439, 20.689], [2.787, 3.896, 22.832], [1.978, 2.894, 18.802], [1.541, 0.405, 24.42], [1.437, 7.24, 18.793], [4.076, 9.291, 21.213], [7.902, 5.182, 18.692], [6.387, 7.421, 19.252], [5.167, 9.137, 19.545], [0.393, 2.153, 24.843], [5.316, 3.901, 23.028], [2.805, 1.237, 17.563], [2.667, 3.759, 20.534], [4.211, 5.654, 23.311], [0.067, 3.901, 23.03], [5.655, 5.658, 24.833], [6.494, 0.985, 19.38], [0.594, 1.53, 17.149], [2.8, 7.406, 22.829], [5.315, 0.407, 23.029], [4.199, 2.155, 23.32], [8.683, 1.349, 15.893], [2.716, 0.411, 20.738], [3.947, 5.582, 21.258], [5.656, 9.152, 24.835], [1.246, 2.094, 21.047], [5.326, 7.405, 23.017], [9.318, 7.498, 19.227], [6.794, 0.406, 24.412], [3.03, 5.191, 16.205], [4.21, 9.155, 23.313], [0.105, 9.141, 19.368], [2.837, 2.156, 24.801], [2.445, 7.138, 20.768], [8.038, 3.894, 22.824], [5.32, 5.676, 19.678], [0.404, 5.657, 24.837], [3.966, 7.434, 19.454], [2.845, 9.156, 24.785], [3.855, 2.137, 21.108], [0.067, 0.408, 23.03], [2.786, 0.417, 22.834], [4.299, 9.286, 15.159], [6.177, 8.112, 14.876], [1.542, 3.9, 24.42], [8.088, 2.155, 24.792], [1.511, 8.945, 20.842], [0.078, 7.404, 23.02], [9.772, 3.82, 19.358], [8.051, 7.406, 22.819], [7.993, 0.346, 20.679], [-0.141, 5.772, 19.09], [9.249, 9.184, 21.134], [0.403, 9.151, 24.836], [3.459, 5.008, 18.959], [6.734, 9.26, 20.832], [7.792, 8.762, 14.906], [4.521, 2.252, 17.902], [10.085, 0.231, 16.341], [9.376, 0.364, 19.198], [0.108, 9.291, 17.346], [8.846, 2.172, 21.106], [3.632, 3.966, 15.098], [8.238, 9.466, 16.43], [2.778, 2.542, 15.564], [6.094, 3.582, 19.775], [8.051, 4.077, 20.669], [4.179, 8.093, 16.947], [6.926, 2.892, 17.449], [2.138, 1.109, 12.81], [5.867, 0.274, 15.546], [7.131, 4.989, 17.092], [1.449, 0.306, 19.122], [9.551, 5.604, 15.332], [5.364, 3.718, 15.362], [8.137, 4.186, 15.66], [7.737, 6.494, 16.44], [3.851, 0.044, 18.996], [9.084, 7.578, 14.628], [-0.054, 5.607, 17.051], [6.841, 1.94, 15.438], [3.122, 6.658, 17.631], [3.047, -0.081, 16.166], [3.325, 7.6, 14.233]]}, "run_times": ["melt and quench of 2 cells with the learned potential PET-MAD, 64 runs (172 atoms): 2,144 to 6,633 s each on 4 vCPUs (AMD EPYC, Intel Xeon).", "r²SCAN relaxation, 127 runs (172 atoms): 118 to 975 s each on 16 vCPUs (AMD EPYC, Intel Xeon).", "HSE06 single point, 4 runs (172 atoms): 532 to 841 s each on 16 vCPUs (AMD EPYC)."]}